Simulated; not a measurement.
{"formula": "Mg2Pd2Pt4B", "space_group": "I4/mmm", "property": "optical response and colour of a metal", "method": {"name": "r²SCAN", "program": "dft", "known_error": "In our tests on 21 metals, its reflectance near 633 nm missed the measured one by 4 percentage points in the median, but by 19 to 28 in copper, TiN and AuAl₂, and in an earlier test by 38 in VN."}, "notes": ["The spectrum is that of independent particles, without local fields or spin–orbit coupling. The free electrons' damping isn't calculated, but taken as 0.1 eV. The transitions between bands are smeared by 0.1 eV, and their lifetimes, which would smooth peaks and dips, are left out.", "A reflectance is a flat surface's at normal incidence, and the colour is that of its mirror reflection in daylight. They and ε are means over polarisations. The film is free-standing and has that mean ε, and the sunlight is AM1.5G. The sphere is far smaller than the wavelength, and a value for a range is a mean over photon energy.", "The lowest plasmon is taken as the first energy at which ε₁ rises through zero with an ε₂ under 2, or under 5 if that zero is sharp. The strongest peak of energy loss can lie far higher. Over 8 eV ε₁ often grazes zero, so the plasmon can be many eV wide, and another zero could have counted. Its energy hasn't been tested against measurement."], "values": {"unscreened_plasma_energy_of_free_electrons_eV": 3.96, "least_unscreened_plasma_energy_over_polarisations_eV": 3.7, "polarisation_of_plasmon_and_onset": "none, as they are those of the mean ε", "lowest_plasmon_eV": 22.51, "interband_onset_eV": null, "reflectance_percent": {"450 nm": 58, "550 nm": 63, "633 nm": 68, "650 nm": 68}, "permittivity_at_633_nm": {"ε1": -13, "ε2": 31}, "interband_ε2": {"0.5 eV": 45, "0.75 eV": 42, "1 eV": 30, "1.25 eV": 29, "1.5 eV": 40, "2 eV": 28, "3 eV": 11, "5 eV": 5.8}, "plasmonic_quality_−ε1/ε2_at_633_nm": 0.41, "colour_CIELAB": {"L*": 84, "a*": 3, "b*": 5, "C*": 6}, "sunlight_absorbed_by_an_opaque_piece_percent": 38, "daylight_through_a_10_nm_film_percent": 21, "width_of_hyperbolic_range_eV": 0.0, "absorption_of_a_small_sphere_in_water_um2_per_um3": {"400 to 700 nm": 16, "700 to 1350 nm": 3.8}, "mean_interband_ε2_from_800_to_2500_nm": 36}, "structure": {"cell": {"a": 5.659, "c": 8.211}, "sites": [["Mg", "4d", 0, 0.5, 0.25], ["Pd", "4e", 0, 0, 0.2559], ["Pt", "8h", 0.2581, 0.2581, 0], ["B", "2a", 0, 0, 0]], "relaxed_in": "r²SCAN", "starting_structure": "a calculated one from the Alexandria database"}, "ground_state": {"method": "r²SCAN", "program": "dft", "energy_above_hull_meV_per_atom": 0, "magnetic_order": "none"}, "notes_on_the_results": {"notes": ["The free electrons' plasma energy is 3.96 eV (4.1 across c and 3.7 along c). The mean ε₁ first rises through zero at 1.02 eV, but with an ε₂ of 30 that is too damped to count as a plasmon. The lowest zero that is sharp, or has little loss, is the plasmon at 22.51 eV.", "Up to 8 eV, the mean ε₂ of the transitions between bands has a local peak of 40 at 1.6 eV. It is already over 1 at 0.3 eV, the lowest energy that is looked at, so no onset is given. A clear window, in which it stays under 1 just above the plasmon, is looked for only where the plasmon lies under 5 eV.", "At 633 nm, depending on the polarisation, it reflects 70% across c and 65% along c, a contrast of 5 points.", "The absorption of a small sphere of it in water has no strong, clear peak between 0.5 and 5 eV, but rises to 70 μm² per μm³ by 5 eV. The sphere's plasmon needs ε₁ near −3.5 and a small ε₂.", "From 4.41 eV to 5.33 eV, ε₁ is negative for one polarisation and positive for another, and that is the widest of several such stretches. But to count as hyperbolic it has to be larger in size than ε₂ in both, and no such range is 0.05 eV wide. Within that stretch it comes nearest at 5.12 eV, where ε is −0.50 + 5.7i across c and 0.51 + 5.8i along c."]}, "run_times": {"this_property": ["r²SCAN single point with independent-particle optics (9 atoms, 8×8×8 k-mesh, 137 bands, k·p interpolation between the k-points): 89 s on 4 vCPUs (AMD EPYC)."]}}